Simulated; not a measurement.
{"formula": "LiDyS2", "space_group": "R-3m", "property": "band gap under pressure", "method": {"name": "r²SCAN, from cells of slightly less and more volume with the shape and atoms relaxed, at 0 K", "program": "our DFT code", "known_error": "In our tests of r²SCAN on nine mostly stiff crystals without moments, the gap's dE/d ln V was on average 1.0 eV from the measured one and its dE/dP 7 meV per GPa, though a soft crystal's error per GPa can be many times that; none of those tests used our PAW files with 4f in the core."}, "notes": ["With 4f held in the core, the band edges are those of the other electrons, and the real crystal may have a 4f level between them.", "The remaining notes are on the crystal's structure and ground state.", "Dy is calculated as trivalent, with its 4f electrons held in the core, so their moment and levels are left out. Its PAW file is pslibrary's, regenerated with an added f projector that was set by agreement with VASP.", "The gap in r²SCAN is usually too narrow, but the 4f levels that are left out, above all Pr's and Tb's, can really lie inside a wide gap, and make the real one narrower still."], "caution": "The crystal's structure or ground state is in some doubt; see the notes after the results.", "structure": {"cell": {"a": 3.903, "c": 18.51}, "sites": [["Li", "3a", 0, 0, 0], ["Dy", "3b", 0, 0, 0.5], ["S", "6c", 0, 0, 0.2498]], "relaxed_in": "r²SCAN", "starting_structure": "a calculated one from the Materials Project"}, "values": {"gap_slope_with_pressure_meV_per_GPa": -81.0, "gap_slope_with_log_volume_eV": 4.1, "least_direct_gap_slope_with_log_volume_eV": 2.51, "hydrostatic_bulk_modulus_GPa": 50.6}, "ground_state": {"method": "r²SCAN", "program": "our DFT code", "energy_above_hull_meV_per_atom": 0, "band_gap_eV": 2.33, "magnetic_order_without_4f_moments": "none"}, "notes_on_the_results": {"notes": ["With 2% less and more volume (steps of 0.02 in ln V), and the shape and atoms relaxed, the pressure changes by +1.05 and −0.97 GPa, which is a bulk modulus of 50.6 GPa. Each 1% of volume changes a by 0.25% and c by 0.49%.", "The r²SCAN gap changes by −86 meV when squeezed and by +78 meV when stretched, so dE/d ln V is 4.10 eV and dE/dP is −81.0 meV per GPa.", "The least direct gap changes by −52 meV when squeezed and by +48 meV when stretched, so its dE/d ln V is 2.51 eV and its dE/dP is −49.7 meV per GPa.", "The remaining notes are on the crystal's structure and ground state.", "Only estimates put some other structures of this formula higher, so one may still be lower. They rest partly on a stored DFT result in VASP's r²SCAN, shifted by a fit to the scale of our DFT code's r²SCAN, and partly on a structure that a learned potential relaxed, and DFT didn't."]}, "run_times": {"this_property": ["Our DFT code, r²SCAN relaxation in a fixed cell, 5 runs (4 atoms, 500 k-points): from 6 s (1 step) to 11 s (3 steps) on 4 vCPUs (AMD EPYC), summing to 41 s.", "Our DFT code, r²SCAN single point with band energies, 3 runs (4 atoms, 108 k-points, bands at 36 k-points): 5 s each on 4 vCPUs (AMD EPYC), summing to 15 s.", "Together these used 3.7 vCPU-minutes."]}}